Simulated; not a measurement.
{"formula": "K3U2TiS6", "space_group": "C2/m", "property": "relaxed structure and formation energy", "method": {"name": "r²SCAN", "program": "dft", "known_error": "On compounds of Pa to Cm in our tests, with or without rVV10, it missed over 50 measured formation enthalpies by 0.07 to 0.08 eV per atom and 147 volumes by 2.2% on average. Its competing phases and elements may have used any of our builds. Put on one zero, their energies agreed within 0.13 meV per atom in nine of ten, but about one magnetic run in fifty ended in another state."}, "notes": ["A learned potential took the relaxation's first steps, and DFT finished it. No distortion of lower symmetry was looked for, except any that an order of spins or orbitals brings, so the crystal may be unstable against one.", "The values with spin–orbit coupling rest on a further run, with no atom moved and the spins started along c. All the others leave it out. With Pa to Cm we haven't tested the coupling's effect on the formation energy against measurement, and it can differ much between functionals and between programs.", "The hull is built from a list of measured and predicted phases of these elements, in the same method. Most of those were relaxed by a learned potential and then loosely by DFT, which in a few left the potential's cell as it was.", "In our tests the cohesive energies of 22 transition metals missed by 0.4 eV per atom on average, and a compound carries its elements' errors in proportion.", "In our tests the cohesive energies of Th to Cm missed by up to 1 eV per atom.", "The states at the Fermi level are averaged over about 0.1 eV.", "A label such as K1 counts that element's sites, in the structure's order.", "The formation energy is relative to bcc K, α-U, ω-Ti (lower in r²SCAN than its usual form) and orthorhombic S₈.", "Our list of phases has no other structure of this formula, so none was compared.", "A partly filled 5f shell has several states in r²SCAN, and a calculation can end in one that is up to 0.1 eV per atom above the lowest, with another gap and another ranking of the magnetic orders.", "The moments on uranium are the spins alone, without the orbital moment, which opposes the spin and is usually as large or larger. The real moments on uranium, and their order, may be quite different, or they may vanish.", "Uranium has no stable isotope, so this crystal is radioactive.", "r²SCAN puts the filled 5f levels of uranium too high and the empty ones too low, which can close a gap, and then makes its magnetic order unreliable.", "Without a U, r²SCAN can turn an insulating sulfide or selenide with moments into a metal, as r²SCAN did GaV₄S₈ in our tests, though most such metals had no gap in HSE06 either.", "r²SCAN can give a metal moments that are too large, or that the real one lacks, and can choose the wrong order."], "caution": "Some of these results are doubtful; see the notes after them.", "values": {"formation_energy_eV_per_atom": -1.727, "energy_above_hull_meV_per_atom": 34, "cohesive_energy_eV_per_atom": 4.72, "band_gap_eV": 0.0, "states_at_fermi_level_per_eV_per_atom": 0.26, "unenhanced_sommerfeld_coefficient_mJ_per_K2_per_mol_of_atoms": 0.6, "density_g_per_cm3": 4.58, "volume_Å3_per_atom": 25.16, "magnetic_order": "ferromagnetic", "kind_of_order_is_decided_in_this_method": false, "net_moment_μB_per_formula_unit": 7.0, "formation_energy_with_spin_orbit_eV_per_atom": -1.72, "band_gap_with_spin_orbit_eV": 0.0, "states_at_fermi_level_with_spin_orbit_per_eV_per_atom": 0.29, "dimensions_of_bonding": 3, "is_polar": false, "nearest_neighbours_Å": {"Ti–S": 2.64, "U–S": 2.77, "K–S": 3.14}, "neighbours": {"K1": "6 S (4 at 3.14 and 2 at 3.26 Å) [KS₆ octahedron, angles 74 to 106°]", "K2": "6 S (2 at 3.14, 2 at 3.15 and 2 at 3.25 Å) [KS₆ octahedron, angles 74 to 103°]", "U": "6 S at 2.77 Å [US₆ octahedron, angles 83 to 95°]", "Ti": "6 S at 2.64 Å [TiS₆ octahedron]", "S1": "1 Ti at 2.64 Å, 2 U at 2.77 Å and 3 K (2 at 3.15 and 1 at 3.26 Å)", "S2": "1 Ti at 2.64 Å, 2 U at 2.77 Å and 3 K (2 at 3.14 and 1 at 3.25 Å)"}, "shortest_distances_of_other_pairs_Å": {"K–K": 3.98, "U–U": 3.98, "U–Ti": 3.98}, "lowest_mixture_of_other_formulas": [{"formula": "K2US3", "space_group": "C2/m", "share_of_atoms": 0.5, "formation_energy_eV_per_atom": -1.766, "structure_is_by_analogy": true}, {"formula": "KUS2", "space_group": "R-3m", "share_of_atoms": 0.333, "formation_energy_eV_per_atom": -1.811, "structure_is_from": "Alexandria"}, {"formula": "TiS", "space_group": "P-6m2", "share_of_atoms": 0.167, "formation_energy_eV_per_atom": -1.651, "structure_is_from": "the Materials Project"}], "energy_above_that_mixture_meV_per_atom": 34}, "structure": {"cell": {"a": 6.895, "b": 11.943, "c": 7.686, "beta": 107.41}, "sites": [["K", "2a", 0, 0, 0], ["K", "4g", 0, 0.3331, 0], ["U", "4h", 0, 0.1667, 0.5], ["Ti", "2d", 0, 0.5, 0.5], ["S", "4i", 0.2486, 0, 0.7002], ["S", "8j", 0.2259, 0.3409, 0.7004]], "relaxed_in": "r²SCAN", "before_relaxation": {"source": "a calculated one from the Alexandria database", "space_group": "C2/m", "cell": {"a": 6.789, "b": 11.762, "c": 7.767, "beta": 106.98}, "sites": [["K", "2a", 0, 0, 0], ["K", "4g", 0, 0.3318, 0], ["U", "4h", 0, 0.1665, 0.5], ["Ti", "2d", 0, 0.5, 0.5], ["S", "4i", 0.249, 0, 0.6997], ["S", "8j", 0.2253, 0.3411, 0.6992]]}}, "notes_on_the_results": {"notes": ["Through its 6 S, U shares edges with 3 U and 3 Ti. Through its 6 S, Ti shares edges with 6 U. That count leaves out K.", "The magnetic order is undecided, since the lowest states are too close to rank with confidence."]}, "run_times": {"relaxation_and_ground_state": ["The learned potential PET-OMat, first guess at the structure, which DFT may not use (12 atoms): 11 s on 4 vCPUs (AMD EPYC).", "r²SCAN single point, 2 runs (12 atoms): 19 s (108 k-points, light settings) and 30 s (40 k-points, spin-polarised) on 4 vCPUs (Intel Xeon).", "r²SCAN single point, 10 runs (spin-polarised): from 10 s (12 atoms, 120 k-points, light settings) to 81 s (24 atoms, 147 k-points) on 16 vCPUs (Intel Xeon), summing to 6.2 min.", "r²SCAN relaxation (12 atoms, 180 k-points, spin-polarised, 7 steps): 4.5 min on 16 vCPUs (Intel Xeon).", "r²SCAN single point, 8 runs (spin-polarised, light settings): from 40 s (12 atoms, 108 k-points) to 4.6 min (48 atoms, 40 k-points) on 16 vCPUs (Intel Xeon), summing to 17 min.", "r²SCAN single point with band energies, 3 runs (12 atoms, 294 k-points, spin-polarised): from 33 s (bands at 17 k-points) to 58 s (bands at 227 k-points) on 16 vCPUs (Intel Xeon), summing to 2.2 min.", "r²SCAN single point with density of states (12 atoms, 80 k-points, 640-point k-mesh for the density of states, spin-polarised): 50 s on 16 vCPUs (Intel Xeon).", "r²SCAN+SOC single point with density of states (12 atoms, 80 k-points, 640-point k-mesh for the density of states): 2.3 min on 16 vCPUs (Intel Xeon).", "Together these used 8.9 vCPU-hours."]}}